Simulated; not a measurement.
{"material": "amorphous Al₇₅Si₂₅ oxide", "nominal_atomic_percent": {"Al": 28.57, "O": 61.9, "Si": 9.52}, "how_its_cells_were_made": "The learned potential PET-MAD-S 1.6 cooled 6 melts of about 98 atoms (starting temperature 3600 to 4400 K) at 78 to 96 K/ps, with its pressure corrected to DFT's, to 45% of their starting temperature, and then to 300 K in a few ps. VASP, in r²SCAN+rVV10 without spin, then relaxed each glass's atoms and volume at 0 K. Springs kept the hot anions from pairing. So fast a quench leaves more disorder than a real glass has, and the composition may really crystallise or unmix.", "cell": "Number 1 of 6. One cell's values scatter about the glass's.", "atoms_in_the_cell": {"Al": 28, "O": 60, "Si": 9}, "structure": {"method": "A learned potential's quench, last relaxed in r²SCAN+rVV10 by our DFT code.", "cubic_cell_side_angstrom": 10.073, "positions_angstrom": {"Al": [[1.6, 9.81, 7.1], [8.64, 8.49, 7.34], [7.17, 0.58, 2.23], [8.03, 8.03, 0.3], [5.85, 7.7, 2.48], [0.45, 3.72, 4.8], [6.46, 5.28, 4.71], [6.89, 6.27, 7.86], [3.93, 7.7, 6.37], [3.72, 8.77, 0.39], [6.33, 0.4, 9.74], [2.7, 1.41, 5.16], [8.22, 3.66, 6.6], [9.92, 4.79, 1.66], [0.6, 9.3, 9.78], [8.18, 3.0, 3.37], [7.46, 8.39, 4.58], [10.06, 8.16, 2.54], [0.7, 3.82, 8.18], [3.67, 2.08, 8.16], [2.12, 5.71, 9.79], [2.37, 3.04, 0.47], [8.94, 1.46, 8.79], [1.48, 6.57, 6.79], [9.12, 6.57, 5.36], [7.74, 3.66, 9.59], [6.84, 5.26, 1.65], [3.54, 3.7, 3.75]], "O": [[9.96, 7.28, 6.73], [6.71, 9.21, 3.17], [7.34, 9.76, 7.99], [5.66, 6.17, 9.13], [7.62, 4.59, 8.04], [6.38, 6.92, 4.01], [9.83, 8.09, 0.66], [8.51, 9.71, 5.51], [8.64, 1.83, 2.04], [5.82, 1.29, 1.29], [0.06, 3.89, 6.54], [6.1, 3.85, 0.58], [3.92, 2.19, 9.99], [2.07, 3.03, 4.65], [6.7, 3.05, 5.8], [4.08, 8.56, 2.2], [1.99, 2.76, 8.73], [0.9, 5.83, 4.97], [4.02, 7.97, 4.69], [5.17, 8.48, 7.22], [3.98, 3.17, 2.14], [0.42, 6.33, 2.33], [1.29, 5.57, 8.27], [1.79, 7.88, 3.39], [9.25, 2.28, 4.69], [2.69, 5.19, 3.15], [5.32, 9.04, 10.01], [3.55, 4.68, 9.96], [7.36, 1.92, 9.4], [3.27, 7.03, 0.05], [2.29, 9.48, 9.81], [7.64, 9.7, 0.72], [0.06, 9.52, 8.06], [2.3, 8.21, 6.88], [9.03, 7.67, 3.94], [0.15, 9.91, 2.51], [2.93, 0.94, 6.92], [6.99, 4.37, 3.18], [1.34, 2.14, 1.62], [8.81, 1.77, 7.04], [5.81, 5.71, 6.51], [3.28, 6.01, 6.58], [4.67, 4.65, 4.77], [9.73, 4.03, 3.21], [1.21, 4.53, 0.62], [9.46, 3.16, 9.11], [2.8, 0.17, 3.94], [4.36, 2.15, 4.67], [7.31, 7.04, 1.53], [4.16, 3.53, 7.25], [9.92, 0.77, 0.06], [6.84, 1.73, 3.66], [5.93, 0.41, 5.75], [7.62, 7.5, 6.2], [5.14, 6.07, 1.68], [5.19, 0.95, 8.24], [8.04, 7.4, 8.72], [0.85, 0.63, 5.74], [8.2, 5.06, 5.37], [8.38, 4.74, 0.84]], "Si": [[3.21, 8.78, 3.59], [4.43, 4.83, 6.4], [5.87, 9.92, 7.26], [1.58, 6.22, 3.49], [5.03, 2.67, 1.03], [5.92, 1.87, 5.01], [0.05, 1.2, 1.65], [9.34, 0.99, 5.7], [4.57, 5.92, 0.15]]}}, "density": {"method": "The volume that VASP's r²SCAN+rVV10 gave after the learned potential's quench.", "known_error": "It was 4% from the measured density (root mean square) in 45 oxide glasses and dense films.", "g_per_cm3": 3.2}, "thermal_conductivity": {"method": "Calculated by the harmonic theory of Allen and Feldman, in r²SCAN+rVV10 without spin, by our plane-wave PAW DFT code. That relaxed the cell's atoms again at its volume, to 0.003 eV/Å, and found its force constants by perturbation theory, at 500 eV and Γ. They were interpolated to 4×4×4 wavevectors, with the long-ranged forces of the Born charges. A mode's diffusivity sums its couplings to the others by the heat flux, and we gave that sum's delta function a Gaussian's standard deviation of 1.6 meV, which is four spacings of the lower half of the modes. The modes have Bose–Einstein statistics, and the structure is frozen at every temperature. Anharmonicity, the long free paths of sound waves, any electrons' heat and a film's interfaces are left out.", "known_error": "It usually reads low, and it failed its check on films. For about 55 bulk oxide glasses at room temperature, it gave a median 0.8 of the measured value, and 0.65 to 1.1 for eight in ten. About a quarter of those were measured as diffusivities, which we multiplied by our own heat capacities. For 19 oxide and nitride films the median was 0.8 too, but that range was 0.5 to 1.6, and it predicted the changes between one laboratory's films no better than assuming none. In–Zn and In–Ga–Zn oxides read 0.45 to 0.75, and no oxide of Hf or Zr could be checked. Other temperatures are nearly unchecked, and the cold values can be much lower still, as Si₃N₄'s was at 100 K.", "at_300_k_w_per_m_k": 1.5, "along_x_y_and_z_at_300_k_w_per_m_k": [1.52, 1.52, 1.47], "by_temperature_w_per_m_k": {"100 K": 0.562, "150 K": 0.906, "200 K": 1.17, "250 K": 1.36, "300 K": 1.5, "400 K": 1.69, "500 K": 1.79, "600 K": 1.86}}, "dielectric_response": {"method": "Perturbation theory in r²SCAN+rVV10 by our DFT code, on a shifted 2×2×2 mesh, with the ions' part from the harmonic modes at Γ. One soft mode can dominate that part in a cell.", "known_error": "These weren't themselves checked against measurements. In 356 oxide cells both constants were a median 2% above those of a method in VASP, whose static constant erred by about 25% against measured oxides. That one was 1.6 to 1.8 times too high for five of nine films with much La or Zr, and only 0.4 to 0.6 of the four highest measured constants, those of Nb₂O₅, SrTa₂O₆, LaLuO₃ and a bismuth borate.", "electronic_dielectric_constant": 2.81, "static_dielectric_constant": 8.68, "mean_born_charges_e": {"Al": 2.87, "O": -1.82, "Si": 3.19}}, "run_times": ["r²SCAN+rVV10 relaxation, perturbation theory with a field and Allen–Feldman sums in our DFT code (97 atoms): 318 s on 16 vCPUs (AMD EPYC)."]}